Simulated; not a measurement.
{"formula": "Fe5CoGe6", "space_group": "P2/m", "property": "surface energy and work function", "of": {"face": "(0 0 1)", "terminations": ["FeGe, with Ge at 1.43 Å and 2 Fe at 2.16 Å beneath it as cut", "Ge, with FeCo at 0.68 Å beneath it as cut"]}, "method": {"name": "r²SCAN on a slab", "program": "dft", "known_error": "In our r²SCAN tests on four faces of Fe and Ni, work functions were 0.25 to 1.0 eV too low, and Fe's mean surface energy matched measurement; other magnets' are untested."}, "notes": ["The surface stress is rough: in our test on one face of a metal, it went from 0.8 to 1.9 N/m with the mesh and the thickness.", "The moments are sizes, for each element's outermost atoms, however deep those lie. Each is within a sphere whose radius is about 0.4 of its atom's shortest bond, so a change in that bond at the face changes the value by that alone.", "The cut breaks 14.8 Fe–Ge (2.47 to 2.50 Å), 4.9 Co–Ge (2.39 Å), 4.9 Fe–Co (2.54 Å) and 4.9 Fe–Fe (2.44 Å) bonds per nm², for the two new faces together.", "The slab's two sides differ, so its energy and stress are their means, and any pair of numbers is in the order of the terminations.", "The slab is bare and stoichiometric. A learned potential (PET-OMat) chose its cut and starting positions, from which r²SCAN relaxed it, with its middle held. A reconstruction may have been missed, and no other thickness was tried.", "The remaining notes are on the crystal's structure and ground state.", "r²SCAN puts the magnetic metals Cr, Fe and Co too low in energy beside many of their compounds, so one that has been made can seem unstable, most of all where that element is among its competing phases.", "r²SCAN can give a metal moments that are too large, or that the real one lacks, and can choose the wrong order."], "caution": "Some of these results are doubtful; see the notes after them.", "values": {"mean_surface_energy_J_per_m2": 1.3, "work_function_eV": [4.46, 4.54], "mean_tensile_surface_stress_averaged_over_directions_N_per_m": 1.1, "outer_atoms_move_out_from_slab_middle_A": [{"Ge": 0.01, "Fe": -0.04}, {"Ge": 0.01}], "moment_within_spheres_of_topmost_atoms_μB": [{"Fe": 2.63, "Co": 0.9}, {"Fe": 2.74, "Co": 1.09}], "their_moment_within_spheres_in_the_crystal_μB": [{"Fe": 2.25, "Co": 0.96}, {"Fe": 2.09, "Co": 0.96}]}, "structure": {"cell": {"a": 5.025, "b": 4.044, "c": 8.543, "beta": 90.81}, "sites": [["Fe", "1a", 0, 0, 0], ["Fe", "1c", 0, 0, 0.5], ["Fe", "1d", 0.5, 0, 0], ["Fe", "2m", 0.2358, 0, 0.7513], ["Co", "1g", 0.5, 0, 0.5], ["Ge", "2m", 0.2597, 0, 0.2565], ["Ge", "2n", 0.2494, 0.5, 0.9143], ["Ge", "2n", 0.2529, 0.5, 0.5795]], "relaxed_in": "r²SCAN", "starting_structure": "a calculated one, made by putting other elements into a structure from the Materials Project or the Crystallography Open Database and relaxing it with the learned potential PET-OMat", "slab": {"atoms": 48, "thickness_A": 17.1, "surface_cell": {"a": 5.03, "b": 8.09, "gamma": 90.0}}}, "ground_state": {"method": "r²SCAN", "program": "dft", "energy_above_hull_meV_per_atom": 77, "magnetic_order": "antiferromagnetic"}, "notes_on_the_results": {"notes": ["Those differ slightly, which adds to the error of any difference between the runs, and can by itself fail a check.", "The slab was started in the crystal's magnetic order, and no other was tried, but the spins of some Co atoms near a face turned over.", "Another cut of this face gives 1.28 J/m², as the mean of its two sides."]}, "run_times": {"this_property": ["The learned potential PET-OMat, first guess at the structure, which DFT may not use (24 atoms): 8 s on 4 vCPUs (Intel Xeon).", "The learned potential PET-OMat, screening and relaxations of candidate slabs, 3 runs (at most 96 atoms): from 49 s (1 face) to 2.7 min (14 faces) on 16 vCPUs (Intel Xeon), summing to 4.6 min.", "r²SCAN relaxation in a fixed cell (48 atoms, 40 k-points, spin-polarised, cell with vacuum, 5 steps): 2.4 min on one H100 GPU.", "r²SCAN single point (48 atoms, 77 k-points, spin-polarised, cell with vacuum): 11 s on one H100 GPU.", "r²SCAN single point, 9 runs (spin-polarised): from 71 s (24 atoms, 693 k-points) to 5.8 min (72 atoms, 49 k-points, cell with vacuum) on 16 vCPUs, summing to 30 min.", "r²SCAN relaxation in a fixed cell, 6 runs (spin-polarised, cell with vacuum): from 2.7 min (48 atoms, 40 k-points, 5 steps) to 10 min (72 atoms, 25 k-points, 7 steps) on 16 vCPUs, summing to 40 min.", "Together these used 20 vCPU-hours and 2.5 min of an H100.", "These runs were for 7 cuts of its faces together."]}}